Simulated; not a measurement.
{"formula": "Bi2MgTiO6", "space_group": "P4mm", "property": "electric field gradients and quadrupole couplings", "method": {"name": "r²SCAN", "program": "dft", "known_error": "In our tests on 74 crystals, 83 quadrupole couplings of various elements lay typically 10% from the measured ones, and within 25% four times in five, though small ones can be far off."}, "notes": ["The gradients are for atoms at rest. Vzz is the tensor's principal value of largest size. A coupling is the size of eQVzz/h, for the isotope's tabulated quadrupole moment Q (Stone, IAEA, INDC(NDS)-0833, 2021, and for Bi arXiv:2503.19488). A site's number counts its element's sites in the structure's order. The gradients are calculated with harder PAW data than usual, which can change the gradients at elements other than Bi by about a tenth.", "Spin–orbit coupling is left out, which can move the gradients at and beside Bi. In our tests it moved some heavy elements' by next to nothing, and Bi's in Bi₂Se₃ by over half.", "The remaining notes are on the crystal's structure and ground state.", "The gap in r²SCAN is typically 20 to 30% too narrow, by our tests.", "With spin–orbit coupling a gap in r²SCAN is usually too narrow, so it needn't be nearer the real one than the gap without."], "structure": {"cell": {"a": 5.28, "c": 4.769}, "sites": [["Bi", "2c", 0.5, 0, 0], ["Mg", "1a", 0, 0, 0.4279], ["Ti", "1b", 0.5, 0.5, 0.4216], ["O", "1a", 0, 0, 0.8353], ["O", "1b", 0.5, 0.5, 0.7924], ["O", "4d", 0.2574, 0.2574, 0.2838]], "relaxed_in": "r²SCAN", "starting_structure": "a calculated one from the Alexandria database"}, "values": {"sites": {"Bi": {"Vzz_1e21_V_per_m2": 20.7, "asymmetry": 0.72, "Vzz_axis": "at right angles to c", "isotope": "209Bi", "quadrupole_coupling_size_MHz": 211, "highest_NQR_line_MHz": 33.6}, "Mg": {"Vzz_1e21_V_per_m2": -0.93, "asymmetry": 0.0, "isotope": "25Mg", "quadrupole_coupling_size_MHz": 4.48, "highest_NQR_line_MHz": 1.34}, "Ti": {"Vzz_1e21_V_per_m2": 1.29, "asymmetry": 0.0, "isotope": "49Ti", "quadrupole_coupling_size_MHz": 7.69, "highest_NQR_line_MHz": 1.65}, "O1": {"Vzz_1e21_V_per_m2": -4.67, "asymmetry": 0.0, "isotope": "17O", "quadrupole_coupling_size_MHz": 2.89, "highest_NQR_line_MHz": 0.868}, "O2": {"Vzz_1e21_V_per_m2": -1.86, "asymmetry": 0.0, "isotope": "17O", "quadrupole_coupling_size_MHz": 1.15, "highest_NQR_line_MHz": 0.345}, "O3": {"Vzz_1e21_V_per_m2": -2.54, "asymmetry": 0.68, "isotope": "17O", "quadrupole_coupling_size_MHz": 1.57, "highest_NQR_line_MHz": 0.439}}}, "ground_state": {"method": "r²SCAN", "program": "dft", "energy_above_hull_meV_per_atom": 63, "magnetic_order": "none"}, "notes_on_the_results": {"notes": ["By Löwdin's projections, Bi's p orbital along the axis of Vzz holds 0.50 electrons, and the two across it 0.58 each on average. These counts move charge from anions to cations, so they compare only between sites with like neighbours, and to about 0.03 electron. In our tests an imbalance of under 0.2 electron followed the gradient poorly.", "The remaining notes are on the crystal's structure and ground state.", "Another structure of this formula, one from the Materials Project in space group R3, lies 49 meV per atom below the crystal."]}, "run_times": {"this_property": ["r²SCAN single point with electric field gradients (10 atoms, 288 k-points, 800 eV cutoff): 22 s on 4 vCPUs (Intel Xeon).", "r²SCAN single point (10 atoms, 288 k-points): 7 s on 4 vCPUs (AMD EPYC).", "Together these used 1.9 vCPU-minutes."]}}